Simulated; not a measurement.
{"formula": "Na2Tl2OsO6", "space_group": "C2/m", "property": "electric field gradients and quadrupole couplings", "method": {"name": "r²SCAN", "program": "dft", "known_error": "These runs use's own PAW data, which differ from the ground state's."}, "notes": ["The gradients are for atoms at rest. Vzz is the tensor's principal value of largest size. A coupling is the size of eQVzz/h, for the isotope's tabulated quadrupole moment Q (Stone, IAEA, INDC(NDS)-0833, 2021). A site's number counts its element's sites in the structure's order.", "Spin–orbit coupling is left out, which can move the gradients at and beside Tl and Os. In our tests it moved some heavy elements' by next to nothing, and Bi's in Bi₂Se₃ by over half.", "We haven't compared a gradient at Tl and Os with measurement, so the known error doesn't cover it.", "The remaining notes are on the crystal's structure and ground state.", "The ground state's two gaps alone don't show whether spin–orbit coupling has inverted the bands."], "caution": "Some of these results are doubtful; see the notes after them.", "values": {"sites": {"Na": {"Vzz_1e21_V_per_m2": -0.58, "asymmetry": 0.96, "isotope": "23Na", "quadrupole_coupling_size_MHz": 1.46, "highest_NQR_line_MHz": 0.834}, "Tl": {"Vzz_1e21_V_per_m2": -12.4, "asymmetry": 0.18}, "Os": {"Vzz_1e21_V_per_m2": 8.65, "asymmetry": 0.84, "Vzz_axis": "towards a neighbouring O", "isotope": "189Os", "quadrupole_coupling_size_MHz": 180, "highest_NQR_line_MHz": 100.0}, "O1": {"Vzz_1e21_V_per_m2": 3.38, "asymmetry": 0.02, "isotope": "17O", "quadrupole_coupling_size_MHz": 2.09, "highest_NQR_line_MHz": 0.628}, "O2": {"Vzz_1e21_V_per_m2": -3.2, "asymmetry": 0.53, "isotope": "17O", "quadrupole_coupling_size_MHz": 1.98, "highest_NQR_line_MHz": 0.566}}}, "structure": {"cell": {"a": 5.852, "b": 9.766, "c": 6.213, "beta": 105.82}, "sites": [["Na", "4g", 0, 0.3412, 0], ["Tl", "4h", 0, 0.1732, 0.5], ["Os", "2a", 0, 0, 0], ["O", "4i", 0.1972, 0, 0.801], ["O", "8j", 0.1862, 0.1349, 0.1714]], "relaxed_in": "r²SCAN", "starting_structure": "a calculated one from the Alexandria database"}, "ground_state": {"method": "r²SCAN", "program": "dft", "energy_above_hull_meV_per_atom": 35, "magnetic_order": "none"}, "notes_on_the_results": {"notes": ["By Löwdin's projections in the DFT code, Os's d orbitals hold 5.45 electrons, and dxy + dx²−y² − (dxz + dyz)/2 − dz² is −0.12, with z along the axis of Vzz. These counts move charge from anions to cations, so they compare only between sites with like neighbours, and to about 0.03 electron. A positive imbalance makes Vzz more positive, but uneven p orbitals, which aren't counted, often outweigh it.", "Where the asymmetry is near 1, Vzz's sign and axis say little.", "The remaining notes are on the crystal's structure and ground state.", "In r²SCAN, a gap as narrow as this crystal's is often half the real one, or less."]}, "run_times": {"this_property": ["r²SCAN single point with electric field gradients (11 atoms, 245 k-points): 50 s on 4 vCPUs (Intel Xeon).", "r²SCAN single point (11 atoms, 245 k-points): 28 s on 4 vCPUs (Intel Xeon).", "Together these used 5.2 vCPU-minutes."]}}